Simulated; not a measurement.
{"formula": "Y2Ni2Al", "space_group": "C2/c", "property": "electric field gradients and quadrupole couplings", "method": {"name": "r²SCAN", "program": "our DFT code", "known_error": "In our tests on 74 crystals, 83 quadrupole couplings of various elements lay typically 10% from the measured ones, and within 25% four times in five, though small ones can be far off."}, "notes": ["The gradients are for atoms at rest. Vzz is the tensor's principal value of largest size. A coupling is the size of eQVzz/h, for the isotope's tabulated quadrupole moment Q (Stone, IAEA, INDC(NDS)-0833, 2021).", "The gradient at Ni is less sure than the known error says. In our repeats of gradients over 0.3 × 10²¹ V/m² that passed our other checks, our DFT code's and VASP's sizes differed by over a quarter at 17 of 48 sites of Ni and 12 of 44 of Ir, against 4% of all others."], "caution": "Some of these results are doubtful; see the notes after them.", "values": {"sites": {"Y": {"Vzz_1e21_V_per_m2": 5.6, "asymmetry": 0.49}, "Ni": {"Vzz_1e21_V_per_m2": 4.13, "asymmetry": 0.25, "isotope": "61Ni", "quadrupole_coupling_size_MHz": 16.2, "highest_NQR_line_MHz": 8.18}, "Al": {"Vzz_1e21_V_per_m2": -1.1, "asymmetry": 0.53, "Vzz_axis": "at 13° to its shortest bond (to Ni)", "isotope": "27Al", "quadrupole_coupling_size_MHz": 3.89, "highest_NQR_line_MHz": 1.11}}}, "structure": {"cell": {"a": 9.321, "b": 5.385, "c": 7.684, "beta": 103.99}, "sites": [["Y", "8f", 0.1484, 0.1488, 0.148], ["Ni", "8f", 0.1351, 0.361, 0.5014], ["Al", "4e", 0, 0.6388, 0.25]], "relaxed_in": "r²SCAN", "starting_structure": "a calculated one from the Alexandria database"}, "ground_state": {"method": "r²SCAN", "program": "our DFT code", "energy_above_hull_meV_per_atom": 0, "magnetic_order": "none"}, "notes_on_the_results": {"notes": ["By Löwdin's projections, Al's p orbital along the axis of Vzz holds 0.91 electrons, and the two across it 0.89 each on average. These counts move charge from anions to cations, so they compare only between sites with like neighbours, and to about 0.03 electron. In our tests an imbalance of under 0.2 electron followed the gradient poorly.", "At Y and Ni, a coarser mesh of k-points may change the gradient by up to a quarter, or by 0.04 × 10²¹ V/m² where it is small."]}, "run_times": {"this_property": ["Our DFT code, r²SCAN single point with electric field gradients, 2 runs (10 atoms): 22 s (1,008 k-points) and 40 s (2,250 k-points) on 16 vCPUs (AMD EPYC).", "Our DFT code, r²SCAN single point (10 atoms, 486 k-points): 17 s on 16 vCPUs (AMD EPYC).", "Together these used 21 vCPU-minutes."]}}